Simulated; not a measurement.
{"series": "The ions of M(CO)2(NH3), in the gas", "what_changes": "the central atom, M", "about": "These values are gathered from the members' own records, and the series may have further members that aren't given here. A pair of members is compared in the methods that have both. The methods disagree on it if two put it in opposite orders, each by more than any stated margin, and it's otherwise too close to tell if one is within that margin. Signs are counted likewise. A percentage is null where the mean size is within the margin. Agreement between methods doesn't show that they're right.", "quantities": [{"quantity": "the vertical ionisation energy, in eV", "methods_and_checks": ["Single points in PySCF, in a triple-zeta basis with diffuse functions (quadruple zeta for CCSD(T)), on ωB97X-D3(BJ) structures, with a shared spin–orbit shift and, unless the value is vertical, zero-point energy. A member may never have been made. The check that follows covers only the members that are marked as within it. On 24 measured vertical ionisation energies of transition metals' compounds (d⁰ and d¹⁰ halides and oxides, metallocenes and two carbonyls), ωB97M-V is off by a mean of 0.22 eV (2.3%), which passes the limit of 5% that was set beforehand, as do its trends."], "agreement": {"margin": 0.05, "all methods": {"on_each_pair's_order": {"agree": 7, "disagree": 2, "too_close_to_tell": 1}}, "PBE0-D3(BJ) against ωB97M-V": {"on_each_pair's_order": {"agree": 8, "disagree": 0, "too_close_to_tell": 2}, "mean_difference": 0.116, "mean_absolute_difference_as_percent_of_the_mean_size": 1.7}, "r²SCAN-D4 against ωB97M-V": {"on_each_pair's_order": {"agree": 9, "disagree": 0, "too_close_to_tell": 1}, "mean_difference": 0.256, "mean_absolute_difference_as_percent_of_the_mean_size": 3.7}, "B2GP-PLYP-D3(BJ) against ωB97M-V": {"on_each_pair's_order": {"agree": 8, "disagree": 1, "too_close_to_tell": 1}, "mean_difference": 0.644, "mean_absolute_difference_as_percent_of_the_mean_size": 9.3}, "CCSD(T) against ωB97M-V": {"on_each_pair's_order": {"agree": 9, "disagree": 0, "too_close_to_tell": 1}, "mean_difference": 0.294, "mean_absolute_difference_as_percent_of_the_mean_size": 4.2}}}, {"quantity": "the adiabatic ionisation energy, in eV", "methods_and_checks": ["Single points in PySCF, in a triple-zeta basis with diffuse functions (quadruple zeta for CCSD(T)), on ωB97X-D3(BJ) structures, with a shared spin–orbit shift and, unless the value is vertical, zero-point energy. A member may never have been made. Each ion has the lowest form that any start reached. Other isomers weren't searched for, and may lie lower. The check that follows covers only the members that are marked as within it. On 23 measured adiabatic ionisation energies of transition metals' compounds (small oxides, carbonyls, Cp compounds and three monofluorides), ωB97M-V is off by a mean of 0.22 eV (2.9%), which passes the limit of 5% that was set beforehand, as do its trends."], "agreement": {"margin": 0.05, "all methods": {"on_each_pair's_order": {"agree": 7, "disagree": 2, "too_close_to_tell": 1}}, "PBE0-D3(BJ) against ωB97M-V": {"on_each_pair's_order": {"agree": 9, "disagree": 0, "too_close_to_tell": 1}, "mean_difference": 0.196, "mean_absolute_difference_as_percent_of_the_mean_size": 3.0}, "r²SCAN-D4 against ωB97M-V": {"on_each_pair's_order": {"agree": 9, "disagree": 0, "too_close_to_tell": 1}, "mean_difference": 0.456, "mean_absolute_difference_as_percent_of_the_mean_size": 7.1}, "B2GP-PLYP-D3(BJ) against ωB97M-V": {"on_each_pair's_order": {"agree": 7, "disagree": 2, "too_close_to_tell": 1}, "mean_difference": 0.768, "mean_absolute_difference_as_percent_of_the_mean_size": 11.9}, "CCSD(T) against ωB97M-V": {"on_each_pair's_order": {"agree": 8, "disagree": 0, "too_close_to_tell": 2}, "mean_difference": 0.376, "mean_absolute_difference_as_percent_of_the_mean_size": 5.8}}}, {"quantity": "the adiabatic electron affinity, in eV"}, {"quantity": "the peak of the total cross section for ionisation by electrons, in Å²", "methods_and_checks": ["The binary-encounter-Bethe (BEB) model, on PySCF's Hartree–Fock orbitals with its threshold moved to DFT's ionisation energy, or on G₀W₀'s levels from ωB97X-D3(BJ). Both have core potentials beyond Ne. On 1 measured peak cross section of a transition metal's compound, BEB on Hartree–Fock's levels is off by 0.30 Å² (2.0%), but that is too few to judge."], "agreement": {"BEB on G₀W₀'s levels against BEB on Hartree–Fock's levels": {"on_each_pair's_order": {"agree": 10, "disagree": 0}, "mean_difference": 2.54, "mean_absolute_difference_as_percent_of_the_mean_size": 17.2}}}, {"quantity": "the mean static electronic polarisability, in Å³", "methods_and_checks": ["ωB97M-V without its VV10 term, in PySCF, with all electrons in x2c-TZVPPall and diffuse functions. The polarisability is the electronic part alone, from the dipole in small static fields. The check that follows covers only the members that are marked as within it. On 16 measured polarisabilities (of hydrides, halides, three metallocenes and OsO4), ωB97M-V is off by a mean of 0.31 Å³ (3.6%), which passes the limit of 6% that was set beforehand, as do its trends."]}]}